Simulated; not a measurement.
{"series": "Films of SrCu2Ga (space group R-3m) with diffuse faces", "what_changes": "the face and the current's direction", "about": "These values are gathered from the members' own records, and the series may have further members that aren't given here. A pair of members is compared in the methods that have both. The methods disagree on it if two put it in opposite orders, each by more than any stated margin, and it's otherwise too close to tell if one is within that margin. Signs are counted likewise. A percentage is null where the mean size is within the margin. Agreement between methods doesn't show that they're right.", "quantities": [{"quantity": "the resistivity at 10 nm and 295 K, in µΩ cm", "methods_and_checks": ["Plane-wave PAW DFT, on perfect crystals, each at its functional's own 0 K lattice. Each film or square line is a flawless single crystal at 295 K, with the bulk's bands, and with walls that are assumed to scatter every electron diffusely. Grain boundaries, liners, surface states and confinement are left out, so the narrowest widths only show that model's limit. It's solved in the relaxation-time approximation, in which each state takes the transport time of the nearest patch of the Fermi surface in the bulk's full Boltzmann solution for scattering by phonons. A mean is over 192 evenly spread orientations, as for long grains in series. This model passed its lab check on elemental metals' films. With diffuse faces the main method differed from 16 measured rises in resistivity of thin single-crystal films, of 6 elemental metals and nearly all from one laboratory, by 39% on average (12 too low), where our limit for passing is 50%, and gave about half of the one magnet's. It differed from 12 less certain values by a factor of 1.5 on average. An earlier study of this model missed a stricter limit on more films. Lines are unchecked. No compound has a firm check. The indices count a conventional cell whose a, b and c are 4.24, 4.24 and 16.00 Å."], "members": [{"member": "(0001), with the current along [11-20]", "r²SCAN": 11.1, "PBEsol": 10.9, "RPBE": 13.2, "r²SCAN with spin–orbit coupling": 11.2}, {"member": "(0001), with the current at right angles to [11-20]", "r²SCAN": 11.1, "PBEsol": 10.9, "RPBE": 13.2, "r²SCAN with spin–orbit coupling": 11.2}, {"member": "(10-10), with the current along [-12-10]", "r²SCAN": 15.5, "PBEsol": 15.3, "RPBE": 17.4, "r²SCAN with spin–orbit coupling": 15.5}, {"member": "(10-10), with the current at right angles to [-12-10]", "r²SCAN": 118.0, "PBEsol": 74.5, "RPBE": 86.2, "r²SCAN with spin–orbit coupling": 117.0}, {"member": "(11-20), with the current along [1-10-1]", "r²SCAN": 104.0, "PBEsol": 66.3, "RPBE": 75.8, "r²SCAN with spin–orbit coupling": 104.0}, {"member": "(11-20), with the current at right angles to [1-10-1]", "r²SCAN": 33.6, "PBEsol": 25.1, "RPBE": 29.1, "r²SCAN with spin–orbit coupling": 33.6}, {"member": "(10-11), with the current along [-12-10]", "r²SCAN": 15.3, "PBEsol": 15.2, "RPBE": 17.2, "r²SCAN with spin–orbit coupling": 15.3}, {"member": "(10-11), with the current at right angles to [-12-10]", "r²SCAN": 111.0, "PBEsol": 72.0, "RPBE": 82.5, "r²SCAN with spin–orbit coupling": 111.0}], "agreement": {"margin": 0.5, "all methods": {"on_each_member's_sign": {"agree": 8, "disagree": 0}, "on_each_pair's_order": {"agree": 26, "disagree": 0, "too_close_to_tell": 2}}, "PBEsol against r²SCAN": {"on_each_member's_sign": {"agree": 8, "disagree": 0}, "on_each_pair's_order": {"agree": 26, "disagree": 0, "too_close_to_tell": 2}, "mean_difference": -16.2, "mean_absolute_difference_as_percent_of_the_mean_size": 30.8, "mean_absolute_difference_in_changes_between_members_as_percent_of_their_mean_size": 40.4}, "RPBE against r²SCAN": {"on_each_member's_sign": {"agree": 8, "disagree": 0}, "on_each_pair's_order": {"agree": 26, "disagree": 0, "too_close_to_tell": 2}, "mean_difference": -10.6, "mean_absolute_difference_as_percent_of_the_mean_size": 24.1, "mean_absolute_difference_in_changes_between_members_as_percent_of_their_mean_size": 31.8}, "r²SCAN with spin–orbit coupling against r²SCAN": {"on_each_member's_sign": {"agree": 8, "disagree": 0}, "on_each_pair's_order": {"agree": 26, "disagree": 0, "too_close_to_tell": 2}, "mean_difference": -0.1, "mean_absolute_difference_as_percent_of_the_mean_size": 0.3, "mean_absolute_difference_in_changes_between_members_as_percent_of_their_mean_size": 0.5}}}]}